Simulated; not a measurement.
{"formula": "Rb5LiO2Te", "space_group": "P4/mmm", "property": "point defect", "of": {"defect": "Rb vacancy", "site": ["Rb", "1a", 0, 0, 0]}, "method": {"name": "r²SCAN+rVV10 supercell at one k-point, searched from several starting structures in PBEsol, corrected for its size, and set against HSE06's band edges", "program": "VASP 6.6.1, with our DFT code for the band edges and the permittivity, and pydefect 0.10.1 for the correction", "known_error": "This sort of defect wasn't checked systematically, but donors' levels deeper than 0.1 eV were 0.4 eV from measured ones on average, and anion vacancies' 0.6 eV, and localised holes were up to 0.8 eV too deep; formation energies were 0.5 eV off for Schottky and Frenkel pairs, nearly all in halides, and a like calculation of neutral oxygen vacancies was 0.8 eV off."}, "notes": ["O₂ is taken as no richer than at 1000 K and 1 bar, and all else is at 0 K.", "The remaining notes are on the crystal's structure and ground state.", "Without spin–orbit coupling, a narrow gap in r²SCAN+rVV10 of a compound of Sb, Te, Hg or Tl can be too wide as well as too narrow."], "caution": "Some of these results are doubtful; see the notes after them.", "values": {"host_band_gap_eV": 1.95, "stable_charges": [0, -1], "further_charges_may_be_stable": true, "transition_levels": [{"charges": "0/-1", "above_valence_band_eV": 0.63, "below_conduction_band_eV": 1.32, "kind": "hole localised at the defect"}], "formation_energy_with_fermi_level_at_valence_band_top_eV": {"0": 1.79, "-1": 2.42}, "formation_energy_with_fermi_level_in_mid_gap_eV": 1.44, "growth_for_these_energies": {"favours_the_defect": "most", "chemical_potentials_from_elements_at_0_K_eV": {"Rb": -0.56}, "in_equilibrium_with": ["the phases into which the crystal would decompose, in its place", "solid Rb₂O from the Materials Project", "solid Rb₆OTe₂ from Alexandria", "solid Rb₄TeO₅ (structure by analogy)"]}, "opposite_growth": {"chemical_potentials_from_elements_at_0_K_eV": {"Rb": -0.03}, "in_equilibrium_with": ["the phases into which the crystal would decompose, in its place", "solid Rb₂O from the Materials Project", "solid Rb₉O₂ from the Materials Project"], "adds_to_formation_energy_eV": 0.53}, "unpaired_electrons": {"0": 1, "-1": 0}, "capture_of_a_carrier": {"charge_before": 0, "captures": "electron", "zero_phonon_line_eV": 1.32, "relaxation_energy_eV": 0.45, "mean_phonon_energy_meV": 35, "huang_rhys_factor": 13.0, "classical_barrier_to_nonradiative_capture_eV": 0.41, "emission_peak_if_radiative_eV": 0.86, "emission_width_at_300_K_eV": 0.39}}, "structure": {"cell": {"a": 5.541, "c": 9.422}, "sites": [["Rb", "1a", 0, 0, 0], ["Rb", "4i", 0, 0.5, 0.2624], ["Li", "1b", 0, 0, 0.5], ["O", "2g", 0, 0, 0.3127], ["Te", "1c", 0.5, 0.5, 0]], "relaxed_in": "r²SCAN+rVV10", "starting_structure": "a calculated one from the Alexandria database"}, "ground_state": {"method": "r²SCAN+rVV10", "program": "our DFT code", "energy_above_hull_meV_per_atom": 41, "magnetic_order": "none"}, "notes_on_the_results": {"notes": ["Charges from +1 to −1 were calculated, in a supercell of 54 atoms whose images lie 12.3 Å apart. There, at one mean-value k-point, away from Γ, VASP relaxed ten defect structures with PBEsol, and then, with r²SCAN+rVV10, the best at each charge that the defect held. A relaxation stops, often at its first step in the second functional, once it is predicted to gain under 4 meV more in the first or 8 meV in the second, and that gain is counted. One that runs out of steps may have up to 50 meV left. The size correction (after Kumagai and Oba) uses a static permittivity of 7.4 to 7.7 by axis. Of two sites it is on the one that is lowest at a charge of −1, by 0.18 eV in PBEsol. Its other charges were started only there, and on another site its levels may differ.", "Aligned by the mean electrostatic potential, HSE06's valence-band top lies 0.60 eV below r²SCAN+rVV10's, and its conduction-band bottom 0.41 eV above r²SCAN+rVV10's, whose gap is 0.94 eV with the supercell's settings. These values leave out spin–orbit coupling, which hardly changes the ground state's gap. Unless it is said below, a deep level stays put while those edges move, so its depth changes by that edge's shift.", "At the level (0/−1) the hole is localised on and around one O (one with 1 Li and 4 Rb neighbours). Its energy is taken from the orbital that it empties, in the distorted cell with that orbital filled, since r²SCAN would spread it out, and moves with the valence-band top from r²SCAN to HSE06. It isn't known whether the defect can turn positive, since no starting structure put a second hole into the first one's distortion.", "At a charge of −1, its 2 nearest O (at first 2.95 Å away) move about 0.2 Å outwards. At a charge of 0 the defect has the localised hole. 49% of its orbital is on one O, with 20% on another O nearby. The first O's bond to Li, of 1.73 Å, lengthens by 0.02 Å, and its 4 bonds to Rb, of 2.78 Å, change by between −0.01 and +0.10 Å.", "These energies put the crystal 41 meV per atom above its competing phases of other formulas, so it is taken as level with them, which narrows the chemical potentials' range or fixes them.", "At a charge of 0 the defect can capture an electron from the conduction-band bottom, which frees 1.32 eV. The atoms then move, by 2.4 amu^½ Å in mass-weighted distance, and give 0.45 eV to phonons, so the emission peaks at 0.86 eV. Of that relaxation, 0.28 eV is the correction for the cell's size, mostly for the ions' polarisation beyond it. The motion and its forces are only those within the cell. By the forces that set off that motion, the phonons' mean energy is 35 meV, and so the Huang–Rhys factor is 13. That makes the band 0.30 eV wide at half its height in the cold, and 0.39 eV at 300 K. The two states' parabolas cross 0.41 eV up, which is the classical barrier to capture without light. Any error in HSE06's gap passes into these energies. Stiff modes rule the phonons' mean energy, so the Huang–Rhys factor is a lower bound. In our tests in GaN, this method's emission peaks were 0.15 to 0.9 eV too low.", "By this method a hole also traps itself in the perfect crystal, by perhaps 0.21 eV, so no more than the rest of its depth binds it to the defect."]}, "run_times": {"this_property": ["Our DFT code, r²SCAN single point, 2 runs (9 atoms): 4 s (36 k-points) and 12 s (128 k-points) on 4 vCPUs.", "Our DFT code, r²SCAN single point with band energies, 3 runs (9 atoms): from 4 s (36 k-points, bands at 13 k-points) to 14 s (64 k-points, bands at 4 k-points) on 4 vCPUs, summing to 32 s.", "Our DFT code, HSE06 single point with band energies (9 atoms, 75 k-points, bands at 1 k-point): 70 s on 16 vCPUs (Intel Xeon).", "Our DFT code, r²SCAN DFPT Γ-point phonons, permittivity and Born charges with their ground state (9 atoms, 72 k-points, further k-points of its own for the field's response): 58 s on 16 vCPUs (AMD EPYC).", "pydefect, finite-size charge corrections, 13 runs: 2 to 3 s each on 4 vCPUs (AMD EPYC), summing to 30 s.", "Its runs, timed or not, include those on the perfect crystal, and any on an element, but not those behind its hull of competing phases."]}}